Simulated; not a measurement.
{"formula": "Ca6MgAg5", "space_group": "P2/m", "property": "optical response and colour of a metal", "method": {"name": "r²SCAN", "program": "dft", "known_error": "In our tests on 21 metals, its reflectance near 633 nm missed the measured one by 4 percentage points in the median, but by 19 to 28 in copper, TiN and AuAl₂, and in an earlier test by 38 in VN."}, "notes": ["The spectrum is that of independent particles, without local fields or spin–orbit coupling. The free electrons' damping isn't calculated, but taken as 0.1 eV. The transitions between bands are smeared by 0.1 eV, and their lifetimes, which would smooth peaks and dips, are left out.", "A reflectance is a flat surface's at normal incidence, and the colour is that of its mirror reflection in daylight. They and ε are means over polarisations. The film is free-standing and has that mean ε, and the sunlight is AM1.5G. The sphere is far smaller than the wavelength, and a value for a range is a mean over photon energy.", "r²SCAN puts the filled d bands of Ag too high, so any transitions from them begin too low, in a true metal by some tenths of an eV.", "The lowest plasmon is taken as the first energy at which ε₁ rises through zero with an ε₂ under 2, or under 5 if that zero is sharp. The strongest peak of energy loss can lie far higher. Over 8 eV ε₁ often grazes zero, so the plasmon can be many eV wide, and another zero could have counted. Its energy hasn't been tested against measurement."], "values": {"unscreened_plasma_energy_of_free_electrons_eV": 5.37, "least_unscreened_plasma_energy_over_polarisations_eV": 5.05, "polarisation_of_plasmon_and_onset": "none, as they are those of the mean ε", "lowest_plasmon_eV": 10.01, "interband_onset_eV": null, "reflectance_percent": {"450 nm": 49, "550 nm": 62, "633 nm": 67, "650 nm": 66}, "permittivity_at_633_nm": {"ε1": -8.0, "ε2": 7.4}, "interband_ε2": {"0.5 eV": 25, "0.75 eV": 8.3, "1 eV": 5.4, "1.25 eV": 5.3, "1.5 eV": 5.6, "2 eV": 6.6, "3 eV": 4.4, "5 eV": 2.9}, "plasmonic_quality_−ε1/ε2_at_633_nm": 1.1, "colour_CIELAB": {"L*": 83, "a*": 0, "b*": 11, "C*": 11}, "sunlight_absorbed_by_an_opaque_piece_percent": 29, "daylight_through_a_10_nm_film_percent": 52, "width_of_hyperbolic_range_eV": 0.0, "absorption_of_a_small_sphere_in_water_um2_per_um3": {"400 to 700 nm": 46, "700 to 1350 nm": 7.0}, "mean_interband_ε2_from_800_to_2500_nm": 7.8}, "structure": {"cell": {"a": 5.24, "b": 7.503, "c": 8.301, "beta": 107.63}, "sites": [["Ca", "2i", 0, 0.2638, 0], ["Ca", "4o", 0.327, 0.2526, 0.6569], ["Mg", "1d", 0.5, 0, 0], ["Ag", "1e", 0.5, 0.5, 0], ["Ag", "2m", 0.1556, 0, 0.3065], ["Ag", "2n", 0.1697, 0.5, 0.3341]], "relaxed_in": "r²SCAN", "starting_structure": "a calculated one from the Alexandria database"}, "ground_state": {"method": "r²SCAN", "program": "dft", "energy_above_hull_meV_per_atom": 52, "magnetic_order": "none"}, "notes_on_the_results": {"notes": ["The free electrons' plasma energy is 5.37 eV (5.5 along a, 5.5 along b and 5.0 perpendicular to the ab plane). The mean ε₁ first rises through zero at 5.21 eV, but with an ε₂ of 2.9 that is too damped to count as a plasmon. With such a loss a zero counts only if its width is under a fifth of its energy, and this one's width is more than that energy. The lowest zero that is sharp, or has little loss, is the plasmon at 10.01 eV.", "Up to 8 eV, the mean ε₂ of the transitions between bands has a local peak of 8.3 at 1.8 eV. It is already over 1 at 0.3 eV, the lowest energy that is looked at, so no onset is given. A clear window, in which it stays under 1 just above the plasmon, is looked for only where the plasmon lies under 5 eV.", "At 633 nm, depending on the polarisation, the reflectance runs from 63 to 69%, a contrast of 6 points.", "Between 0.5 and 5 eV, a small sphere of it in water absorbs with its most prominent peak at 3.52 eV, where its cross-section for each volume is 86 μm² per μm³ and ε is −1.9 + 3.1i for the polarisation that absorbs most. The sphere's plasmon needs ε₁ near −3.5 and a small ε₂.", "From 5.08 eV to 5.30 eV, ε₁ is negative for one polarisation and positive for another, and that is the widest of several such stretches. But to count as hyperbolic it has to be larger in size than ε₂ in both, and no such range is 0.05 eV wide. Within that stretch it comes nearest at 5.23 eV, where ε is −0.12 + 2.8i at 35° from c and 0.13 + 3.0i along b."]}, "run_times": {"this_property": ["r²SCAN single point with independent-particle optics (12 atoms, 192 k-points, 96-point k-mesh for the optics, 201 bands, k·p interpolation between the k-points): 67 s on 16 vCPUs (AMD EPYC)."]}}